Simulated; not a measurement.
{"material": "GaN with La on 4.17% of the cation sites, stress-free", "series": ["GaN with 2 X on cation sites, in a cell of 48 formula units, stress-free: the element X changes", "Wurtzites with 2 La on cation sites, in a cell of 48 formula units, stress-free: the host changes", "GaN with n La on cation sites, in a cell of 48 formula units, stress-free: the number n changes"], "method": "Plane-wave PAW DFT in our DFT code, with static nuclei, in a neutral periodic cell of 48 formula units, Ga46La2N48. Structures were searched with the learned potential PET-MAD, which also proposed the steps, and relaxed on r²SCAN+rVV10's forces at the k-point (¼, ¼, ¼). Values in r²SCAN, PBEsol and LDA are each relaxed again in that functional, on its own lattice, and HSE06's are single points on the r²SCAN+rVV10 structures. Energies, gaps and charges are taken on four k-points that include Γ, after a search for lower electronic states, which also tries spin in the main method, and in the others if the gap is narrow. A gap is between the last filled and the first empty level there, a defect's included. The smooth cutoff is centred at 570 eV, or 510 eV in HSE06. The cell's size and c/a are free, and it keeps its hexagonal shape. The cations are in one fixed quasi-random arrangement. Coordinations are Hoppe's effective ones, with their weighted bond lengths. The dopants' and vacancies' sites aren't searched again in the reversed state, so it can differ in energy. Uniform reversal is a climbing elastic band on which the columns of atoms along c are held in step. The atoms are otherwise free. A barrier is its top over the starting state. That top wasn't tested for a second unstable direction, so a lower way may lie beside it. The polarisation is half the charge that a reversal moves along c, by Berry phases. Those phases, and the images' and the reversed state's energies, are at (¼, ¼, ¼). The steepest slope is the field along c at which the band's own path would run downhill throughout. Nothing is relaxed in a field, so it only estimates the intrinsic coercive field. Real films switch by nuclei and moving walls, at lower fields. The free path holds no atoms, and its barrier depends on the cell's size. It was searched with PET-MAD, on which its way between the saddles rests. The other methods have only the saddle that is highest in the main one.", "known_errors": ["The checks against measurements give mean differences, for r²SCAN+rVV10 unless another method is named. Our marks were set beforehand. A value's is in brackets, and changes between compositions or stresses have to be within 50% of their size, with 80% going the right way.", "The polarisation, against the remanent one of AlScN, AlBN, AlYN, AlGdN, GaScN and ZnMgO films: 7% off on 15 values (mark 10%); the changes are 37% off; 6 of 6 go the right way. This met our marks.", "The steepest slope of a uniform reversal's energy against its polarisation, in stress-free cells, against alloy films' coercive fields: 4.0 times as large on 9 values (mark 50%). This missed our marks. In clamped AlScN it's 6 times. Films switch by nuclei and moving walls.", "That slope's relative changes, against those of coercive fields: the changes are 39% off; 12 of 14 go the right way. This met our marks.", "Barriers have no measured values. Other dopants weren't checked, nor the effects of vacancies.", "VASP's r²SCAN+rVV10 differs by 1% on 6 barriers (of 228 meV per formula unit on average).", "In undoped crystals, on 24 barriers (of 409 meV per formula unit on average), the differences from the RPA are 3% for r²SCAN+rVV10, 4% for r²SCAN, 8% for PBEsol, 4% for LDA and 2% for HSE06.", "The free path is searched twice, the second time harder, and the lower sound one is kept. ", "Our DFT code warns that the Berry phases' mesh is coarse, but 2×2×4 k-points changed 7 polarisations by 0.2% at most.", "Another quasi-random arrangement of the dopants changed 12 uniform barriers by 4% on average, and 19 meV per formula unit at most."], "starting_state": {"r²SCAN+rVV10": {"a_A": 3.21, "c_A": 5.219, "c_over_a": 1.626, "mean_u": 0.3772, "least_and_most_buckling_of_a_column_A": [0.44, 0.69], "volume_per_cation_site_A3": 23.28, "by_element": {"Ga": {"coordination": 4.0, "bond_A": 1.95, "bader_charge_e": 1.66}, "La": {"coordination": 4.0, "bond_A": 2.312, "bader_charge_e": 1.85}, "N": {"coordination": 3.9, "bond_A": 1.952, "bader_charge_e": -1.67}}}, "gap_eV": {"r²SCAN+rVV10": 2.19, "HSE06": 3.13}}, "uniform_reversal": {"by the layered hexagonal structure": {"motion": "Each buckled layer flattens, and buckles the other way.", "barrier_meV_per_formula_unit": {"r²SCAN+rVV10": 469.0, "r²SCAN": 473.1, "PBEsol": 442.1, "LDA": 460.7, "HSE06": 467.9}, "polarisation_uC_per_cm2": {"r²SCAN+rVV10": 131.0, "r²SCAN": 130.3, "PBEsol": 130.5, "LDA": 133.3}, "steepest_slope_as_a_field_there_and_back_MV_per_cm": {"r²SCAN+rVV10": [38.9, 38.8], "r²SCAN": [36.3, 36.3], "PBEsol": [37.5, 37.5], "LDA": [39.3, 39.3]}, "reversed_state's_energy_meV_per_formula_unit": {"r²SCAN+rVV10": 0.0, "r²SCAN": 0.0, "PBEsol": 0.0, "LDA": 0.0}, "r²SCAN+rVV10": {"anions'_mean_travel_against_the_cations_A": 1.282, "effective_charge_of_an_anion_over_that_travel_e": -2.97, "images": {"charge_switched_uC_per_cm2": [0.0, 6.3, 17.3, 36.2, 63.1, 95.5, 131.0, 166.5, 198.9, 225.7, 244.6, 255.6, 261.9], "energy_meV_per_formula_unit": [0.0, 22.4, 84.5, 183.3, 310.8, 424.3, 469.5, 424.2, 310.5, 183.0, 84.4, 22.4, 0.0], "largest_force_left_eV_per_A": 0.04}}, "top": {"r²SCAN+rVV10": {"a_A": 3.339, "c_A": 4.762, "c_over_a": 1.426, "mean_u": 0.5, "least_and_most_buckling_of_a_column_A": [0.0, 0.0], "volume_per_cation_site_A3": 22.99, "by_element": {"Ga": {"coordination": 3.5, "bond_A": 1.942, "bader_charge_e": 1.69}, "La": {"coordination": 4.4, "bond_A": 2.309, "bader_charge_e": 1.83}, "N": {"coordination": 3.4, "bond_A": 1.943, "bader_charge_e": -1.7}}}, "gap_eV": {"r²SCAN+rVV10": 1.73, "HSE06": 2.54}}}}, "lowest_free_path_found": {"search": "PET-MAD relaxed 10 paths, towards 1 reversed state. The one that was kept, by its r²SCAN+rVV10 top, began as the route by the layered hexagonal structure, taken by single columns. It has 21 high summits in PET-MAD, of which r²SCAN+rVV10 refined 1.", "barrier_meV_per_formula_unit": {"r²SCAN+rVV10": 107.2, "r²SCAN": 100.9, "PBEsol": 100.5, "LDA": 107.5, "HSE06": 97.6}, "r²SCAN+rVV10": {"barrier_eV_per_cell": 5.15, "barrier_over_the_lowest_uniform_one": 0.23, "columns_at_the_top": {"under a fifth of the way": 7, "on their way": 1, "over four fifths of the way": 16}}, "top": {"r²SCAN+rVV10": {"a_A": 3.221, "c_A": 5.31, "c_over_a": 1.649, "mean_u": 0.548, "least_and_most_buckling_of_a_column_A": [-0.73, 0.73], "volume_per_cation_site_A3": 23.86, "by_element": {"Ga": {"coordination": 3.9, "bond_A": 1.945, "bader_charge_e": 1.66}, "La": {"coordination": 4.0, "bond_A": 2.331, "bader_charge_e": 1.86}, "N": {"coordination": 3.8, "bond_A": 1.948, "bader_charge_e": -1.67}}}, "gap_eV": {"r²SCAN+rVV10": 2.02, "HSE06": 2.94}}}, "changes": {"from": "GaN, stress-free", "the barrier to uniform reversal by the layered hexagonal structure, in meV per formula unit": {"r²SCAN+rVV10": -21.2, "r²SCAN": -22.3, "PBEsol": -26.0, "LDA": -26.3, "HSE06": -21.8, "methods_agree_on_the_sign": "yes"}, "the barrier on the lowest free path found, in meV per formula unit": {"r²SCAN+rVV10": -19.0, "r²SCAN": -19.1, "PBEsol": -18.0, "LDA": -19.1, "HSE06": -18.8, "methods_agree_on_the_sign": "yes"}, "the polarisation that reverses by the layered hexagonal structure, in μC/cm²": {"r²SCAN+rVV10": -3.2, "r²SCAN": -3.2, "PBEsol": -3.2, "LDA": -3.3, "methods_agree_on_the_sign": "yes"}}, "r²SCAN+rVV10_structure_at_the_top_by_the_layered_hexagonal_structure": {"cell_A": [[10.017, 0.0, 0.0], [0.0, 11.567, 0.0], [0.0, 0.0, 9.525]], "fractional_positions": {"Ga": "0.0002 0.0018 0.9671; 0.1644 0.2542 0.9671; 0.0047 0.1676 0.2172; 0.1658 0.4207 0.2182; 0.9967 0.0003 0.4708; 0.1632 0.2602 0.4713; 0.0013 0.1671 0.7211; 0.1657 0.4188 0.7202; 0.9987 0.4995 0.9674; 0.1655 0.7464 0.9659; 0.0033 0.6663 0.2177; 0.1626 0.9123 0.2062; 0.9953 0.4990 0.4714; 0.1603 0.7419 0.4719; 0.9998 0.6648 0.7215; 0.1631 0.9138 0.7299; 0.3310 0.0015 0.9669; 0.5012 0.2507 0.9673; 0.3290 0.1718 0.2071; 0.4970 0.4092 0.2175; 0.5030 0.2574 0.4711; 0.3321 0.1720 0.7301; 0.4988 0.4159 0.7213; 0.3334 0.4997 0.9669; 0.4969 0.7493 0.9560; 0.3278 0.6667 0.2176; 0.4976 0.9217 0.2039; 0.3336 0.5005 0.4719; 0.5024 0.7449 0.4846; 0.3309 0.6651 0.7211; 0.5031 0.9173 0.7326; 0.6691 0.0015 0.9674; 0.8344 0.2478 0.9683; 0.6664 0.1661 0.2167; 0.8368 0.4064 0.2173; 0.6722 0.9999 0.4710; 0.8342 0.2459 0.4704; 0.6666 0.1669 0.7217; 0.8356 0.4124 0.7215; 0.6679 0.4946 0.9585; 0.8369 0.7528 0.9587; 0.8397 0.9247 0.2167; 0.6710 0.4948 0.4814; 0.8374 0.7543 0.4824; 0.6690 0.6651 0.7217; 0.8345 0.9202 0.7227", "La": "0.3330 0.0010 0.4679; 0.6670 0.6656 0.2207", "N": "0.0042 0.0052 0.2117; 0.1653 0.2546 0.2125; 0.0045 0.1662 0.4734; 0.1626 0.4236 0.4635; 0.0020 0.0014 0.7263; 0.1646 0.2541 0.7258; 0.0003 0.1680 0.9650; 0.1669 0.4201 0.9748; 0.9955 0.5004 0.2152; 0.1657 0.7461 0.2118; 0.9958 0.6614 0.4770; 0.1412 0.9009 0.4653; 0.9997 0.4985 0.7236; 0.1655 0.7488 0.7259; 0.9980 0.6651 0.9622; 0.1647 0.9139 0.9714; 0.3290 0.0049 0.2003; 0.4972 0.2455 0.2127; 0.3322 0.1960 0.4744; 0.5029 0.4211 0.4759; 0.3310 0.0007 0.7352; 0.5023 0.2496 0.7257; 0.3317 0.1702 0.9630; 0.4977 0.4170 0.9629; 0.3362 0.5008 0.2241; 0.4737 0.7634 0.2143; 0.3322 0.6675 0.4782; 0.5262 0.9032 0.4743; 0.3320 0.4984 0.7146; 0.4991 0.7491 0.7264; 0.3323 0.6639 0.9603; 0.5009 0.9175 0.9622; 0.6678 0.9991 0.2104; 0.8374 0.2430 0.2251; 0.6638 0.1658 0.4645; 0.8347 0.4120 0.4761; 0.6676 0.0027 0.7283; 0.8331 0.2465 0.7138; 0.6680 0.1682 0.9740; 0.8354 0.4125 0.9628; 0.6678 0.4706 0.2142; 0.8588 0.7657 0.2233; 0.6710 0.6617 0.4883; 0.8343 0.9204 0.4768; 0.6683 0.4964 0.7256; 0.8353 0.7527 0.7171; 0.6690 0.6659 0.9534; 0.8345 0.9178 0.9627"}}, "run_times": ["one route's r²SCAN+rVV10 relaxations and elastic bands in our DFT code, with starts and steps from PET-MAD (96 atoms): 1,109 s on 4 vCPUs (AMD EPYC).", "a search for paths with PET-MAD, and its r²SCAN+rVV10 saddles in our DFT code (96 atoms): 2,470 s on 8 vCPUs (AMD EPYC).", "a search for paths with PET-MAD, and its r²SCAN+rVV10 saddles in our DFT code (96 atoms): 4,131 s on 16 vCPUs (AMD EPYC).", "r²SCAN+rVV10 single points in our DFT code, with a search for lower electronic states and Bader charges (96 atoms): 409 s on 8 vCPUs (AMD EPYC).", "the phases, bands and saddle relaxed again in r²SCAN, in our DFT code, with steps from PET-MAD (96 atoms): 703 s on 4 vCPUs (AMD EPYC).", "r²SCAN single points in our DFT code, with a search for lower electronic states (96 atoms): 79 s on 8 vCPUs (AMD EPYC).", "the phases, bands and saddle relaxed again in PBEsol, in our DFT code, with steps from PET-MAD (96 atoms): 462 s on 4 vCPUs (AMD EPYC).", "PBEsol single points in our DFT code, with a search for lower electronic states (96 atoms): 71 s on 8 vCPUs (AMD EPYC).", "the phases, bands and saddle relaxed again in LDA, in our DFT code, with steps from PET-MAD (96 atoms): 511 s on 4 vCPUs (AMD EPYC).", "LDA single points in our DFT code, with a search for lower electronic states (96 atoms): 56 s on 8 vCPUs (AMD EPYC).", "HSE06 single points in our DFT code, with a search for lower electronic states (96 atoms): 42 s on one H100.", "r²SCAN+rVV10 single points in our DFT code, with a search for lower electronic states and Berry phases (96 atoms): 139 s on 8 vCPUs (AMD EPYC).", "r²SCAN single points in our DFT code, with a search for lower electronic states and Berry phases (96 atoms): 133 s on 8 vCPUs (AMD EPYC).", "PBEsol single points in our DFT code, with a search for lower electronic states and Berry phases (96 atoms): 115 s on 8 vCPUs (AMD EPYC).", "LDA single points in our DFT code, with a search for lower electronic states and Berry phases (96 atoms): 98 s on 8 vCPUs (AMD EPYC)."]}